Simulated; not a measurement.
{"formula": "TlMoO2(PO4)", "space_group": "Fddd", "property": "phonon spectrum", "method": {"name": "harmonic phonons by finite displacements in r²SCAN", "program": "The DFT code for the forces and phonopy 4.13 for the interpolation, with our own scripts for the force constants and sums", "known_error": "In our tests of r²SCAN on insulators without moments, the highest optical frequency at Γ, without any longitudinal shift, was typically 1.3% from the measured one (91 crystals) and the entropy at 298 K 1.2% (62), with nine in ten within about 6 and 4%, but one soft polar mode was 30% too low."}, "notes": ["The force constants are from frozen waves at 5 distinct wavevectors, on a superlattice that is at least 16 Å across.", "The LO–TO splitting is from Born charges and ε∞ found by perturbation theory with r²SCAN.", "The optical frequencies at Γ are without the shift of the longitudinal modes.", "The sums over the modes are given whether or not the crystal survives to each temperature, and leave out anharmonicity and thermal expansion.", "An instability between the calculated wavevectors could be missed, as could a weak one to a uniform strain.", "The Debye temperature is that of a Debye spectrum with the same mean frequency, and can lie far from the usual one, which rests on the sound waves.", "The dispersion's lines are in the reciprocal axes of the conventional cell, and run from Γ up to the wave that doubles the primitive cell. A point with * is interpolated, which is least sure for the lowest branches, and can make a real mode imaginary. At ζ = 0 the longitudinal modes have their shift for that direction. Only the lowest and the highest modes are listed, and … stands for the rest.", "Wavevectors q are in the reciprocal axes of the conventional cell.", "The vibrations are calculated without spin–orbit coupling, which can shift them with such heavy atoms.", "The remaining notes are on the crystal's structure and ground state.", "The gap in r²SCAN is typically 20 to 30% too narrow, by our tests."], "values": {"has_imaginary_modes": false, "highest_frequency_cm-1": 1168, "optical_frequencies_at_gamma_cm-1": [24, 31, 32, 33, 38, 40, 40, 41, 44, 44, 53, 54, 57, 79, 92, 95, 97, 99, 99, 103, 116, 121, 122, 144, 144, 149, 153, 153, 155, 167, 170, 181, 199, 208, 212, 223, 223, 233, 234, 251, 256, 257, 265, 272, 273, 288, 288, 289, 293, 294, 306, 313, 315, 321, 328, 328, 331, 385, 390, 392, 397, 402, 402, 414, 429, 436, 468, 470, 473, 555, 556, 559, 560, 561, 563, 567, 580, 586, 601, 616, 634, 890, 901, 902, 909, 922, 927, 937, 941, 945, 965, 969, 972, 988, 989, 994, 995, 1026, 1031, 1034, 1091, 1099, 1122, 1140, 1141], "highest_longitudinal_frequency_at_gamma_cm-1": 1168, "frequencies_at_zone_boundary_cm-1": {"q = (0, 1, 0)": [20, 20, 30, 30, 36, 36, 39, 39, 42, 42, 51, 51, 52, 52, 64, 64, 88, 88, 89, 89, 103, 103, 111, 111, 124, 124, 140, 140, 153, 153, 163, 163, 164, 164, 194, 194, 220, 220, 228, 228, 239, 239, 253, 253, 256, 256, 280, 280, 281, 281, 288, 288, 290, 290, 313, 313, 326, 326, 335, 335, 394, 394, 395, 395, 401, 401, 422, 422, 451, 451, 475, 475, 554, 554, 563, 563, 566, 566, 571, 571, 617, 617, 619, 619, 895, 895, 905, 905, 927, 927, 935, 935, 960, 960, 970, 970, 988, 988, 1005, 1005, 1031, 1031, 1085, 1085, 1096, 1096, 1149, 1149], "q = (0, 0, 1)": [22, 22, 29, 29, 32, 32, 36, 36, 38, 38, 48, 48, 58, 58, 69, 69, 81, 81, 93, 93, 103, 103, 103, 103, 131, 131, 138, 138, 148, 148, 169, 169, 171, 171, 179, 179, 211, 211, 226, 226, 235, 235, 237, 237, 259, 259, 280, 280, 290, 290, 300, 300, 310, 310, 314, 314, 334, 334, 341, 341, 390, 390, 395, 395, 398, 398, 421, 421, 458, 458, 473, 473, 553, 553, 555, 555, 562, 562, 576, 576, 592, 592, 628, 628, 896, 896, 911, 911, 930, 930, 945, 945, 955, 955, 984, 984, 989, 989, 998, 998, 1030, 1030, 1094, 1094, 1107, 1107, 1145, 1145], "q = (1/2, 1/2, 1/2)": [26, 27, 29, 31, 33, 34, 36, 37, 38, 42, 42, 46, 48, 60, 63, 74, 77, 89, 90, 94, 103, 104, 108, 114, 118, 126, 139, 139, 146, 155, 160, 164, 167, 178, 189, 205, 209, 217, 221, 227, 231, 235, 240, 243, 261, 270, 271, 276, 285, 289, 290, 296, 304, 311, 315, 320, 328, 332, 333, 342, 388, 393, 396, 396, 402, 402, 416, 425, 451, 460, 466, 472, 551, 557, 559, 559, 561, 564, 568, 578, 602, 614, 618, 631, 904, 905, 912, 914, 917, 931, 941, 944, 946, 955, 965, 972, 990, 996, 1003, 1006, 1031, 1032, 1066, 1094, 1100, 1108, 1142, 1153], "q = (1, 0, 0)": [26, 26, 32, 32, 34, 34, 38, 38, 41, 41, 48, 48, 65, 65, 68, 68, 90, 90, 91, 91, 95, 95, 114, 114, 136, 136, 140, 140, 146, 146, 147, 147, 179, 179, 182, 182, 221, 221, 228, 228, 232, 232, 237, 237, 262, 262, 277, 277, 283, 283, 293, 293, 306, 306, 321, 321, 328, 328, 343, 343, 389, 389, 399, 399, 402, 402, 419, 419, 460, 460, 464, 464, 550, 550, 559, 559, 560, 560, 584, 584, 613, 613, 617, 617, 895, 895, 910, 910, 916, 916, 952, 952, 955, 955, 959, 959, 996, 996, 1009, 1009, 1034, 1034, 1084, 1084, 1100, 1100, 1143, 1143]}, "dispersion_cm-1": {"(ζ, 0, 0)": {"ζ = 0": [0, 0, 0, 24, 31, 32, 33, 38, 40, 40, 41, 44, 53, 54, 57, 57, 79, "…", 1091, 1110, 1122, 1140, 1141], "ζ = 1/2*": [25, 25, 27, 33, 34, 34, 38, 38, 38, 40, 44, 44, 60, 64, 64, "…", 1093, 1106, 1112, 1142, 1142], "ζ = 1": [26, 26, 32, 32, 34, 34, 38, 38, 41, 41, 47, 47, 65, 65, 68, 68, 90, 90, 91, 91, 95, 95, 114, 114, 136, 136, 139, 139, 146, 146, "…", 1009, 1009, 1034, 1034, 1084, 1084, 1100, 1100, 1143, 1143]}, "(0, ζ, 0)": {"ζ = 0": [0, 0, 0, 24, 31, 32, 33, 40, 40, 40, 41, 44, 44, 53, 57, 70, 79, "…", 1091, 1099, 1122, 1141, 1168], "ζ = 1/2*": [15, 20, 27, 30, 34, 36, 37, 38, 38, 41, 46, 47, 48, 49, 64, "…", 1092, 1099, 1111, 1143, 1162], "ζ = 1": [20, 20, 30, 30, 36, 36, 39, 39, 42, 42, 51, 51, 52, 52, 64, 64, 88, 88, 89, 89, 103, 103, 111, 111, 124, 124, 140, 140, 153, 153, "…", 1005, 1005, 1031, 1031, 1085, 1085, 1096, 1096, 1149, 1149]}, "(0, 0, ζ)": {"ζ = 0": [0, 0, 0, 24, 32, 33, 34, 38, 40, 40, 41, 44, 44, 54, 57, 64, 83, "…", 1091, 1099, 1122, 1140, 1141], "ζ = 1/2*": [18, 23, 29, 29, 31, 32, 33, 37, 39, 41, 43, 45, 51, 54, 59, "…", 1095, 1097, 1118, 1143, 1143], "ζ = 1": [22, 22, 29, 29, 32, 32, 36, 36, 38, 38, 48, 48, 58, 58, 69, 69, 81, 81, 93, 93, 103, 103, 103, 103, 131, 131, 138, 138, 148, 148, "…", 998, 998, 1030, 1030, 1094, 1094, 1107, 1107, 1145, 1145]}}, "density_of_states": {"bin_width_cm-1": 100, "percent_of_modes": [19, 14, 15, 12, 7, 8, 3, 0, 1, 12, 6, 3]}, "mean_frequency_cm-1": 425, "mean_frequency_by_element_cm-1": {"Tl": 39, "Mo": 267, "P": 635, "O": 481}, "debye_temperature_of_the_mean_frequency_K": 816, "widest_gap_cm-1": 256, "branch_groups": [{"branches": 68, "range_cm-1": [0, 429], "kinetic_energy_percent": {"O": 61, "Tl": 18, "Mo": 15}}, {"branches": 4, "range_cm-1": [436, 475], "kinetic_energy_percent": {"O": 95}}, {"branches": 12, "range_cm-1": [550, 634], "kinetic_energy_percent": {"O": 69, "P": 28}}, {"branches": 22, "range_cm-1": [890, 1122], "kinetic_energy_percent": {"O": 77, "P": 18}}, {"branches": 2, "range_cm-1": [1140, 1168], "kinetic_energy_percent": {"O": 61, "P": 39}}], "zero_point_energy_meV_per_atom": 79.1, "vibrational_free_energy_meV_per_atom": {"50 K": 78, "100 K": 75, "200 K": 61, "298 K": 41, "600 K": -56, "1000 K": -237}, "vibrational_entropy_J_per_K_mol_atoms": {"50 K": 4.1, "100 K": 8.9, "200 K": 17.0, "298 K": 23.4, "600 K": 37.3, "1000 K": 49.0}, "isochoric_heat_capacity_J_per_K_mol_atoms": {"50 K": 5.1, "100 K": 9.0, "200 K": 14.3, "298 K": 17.5, "600 K": 22.0, "1000 K": 23.8}, "isochoric_specific_heat_at_298_K_J_per_g_K": 0.368, "mean_on_site_force_constant_N_per_m": {"Tl": 23, "Mo": 763, "P": 965, "O": 321}, "rms_displacement_along_one_axis_at_298_K_Å": {"Tl": 0.175, "Mo": 0.09, "P": 0.083, "O": 0.126}, "rms_displacement_along_one_axis_at_0_K_Å": {"Tl": 0.049, "Mo": 0.036, "P": 0.04, "O": 0.064}, "rms_displacement_by_axis_at_298_K_Å": {"Tl": {"a": 0.171, "b": 0.177, "c": 0.176}, "Mo": {"a": 0.096, "b": 0.085, "c": 0.09}, "P": {"a": 0.081, "b": 0.09, "c": 0.078}, "O": {"a": 0.131, "b": 0.127, "c": 0.121}}}, "structure": {"origin_choice": 2, "cell": {"a": 10.875, "b": 12.561, "c": 15.825}, "sites": [["Tl", "16e", 0.3295, 0.125, 0.125], ["Mo", "16f", 0.125, 0.4064, 0.125], ["P", "16g", 0.125, 0.125, 0.494], ["O", "32h", 0.0335, 0.0668, 0.4338], ["O", "32h", 0.0588, 0.0415, 0.7035], ["O", "32h", 0.0693, 0.3207, 0.1987]], "relaxed_in": "r²SCAN", "starting_structure": "a measured one from the Crystallography Open Database"}, "ground_state": {"method": "r²SCAN", "program": "dft", "energy_above_hull_meV_per_atom": 0, "magnetic_order": "none"}, "notes_on_the_results": {"notes": ["The zone's boundary is listed only where a wave doubles the cell. The softest mode there has 84% of its kinetic energy on Tl. Tl moves furthest."]}, "run_times": {"this_property": ["r²SCAN single point, 125 runs: from 18 s (36 atoms, 4×4×4 k-mesh) to 2.1 min (72 atoms, 32 k-points) on 16 vCPUs, summing to 1.7 h.", "r²SCAN DFPT permittivity and Born charges with their ground state (36 atoms, 3×3×3 k-mesh, further k-points of its own for the field's response): 15 s on 16 vCPUs (AMD EPYC).", "phonopy, phonon spectrum and thermal properties from given force constants (36 atoms): 27 s on 4 vCPUs (Intel Xeon).", "phonopy, phonon density of states from given force constants (36 atoms): 9 s on 4 vCPUs (Intel Xeon).", "phonopy, phonon dispersion from given force constants (36 atoms): 4 s on 4 vCPUs (Intel Xeon).", "Together these used 28 vCPU-hours."]}}